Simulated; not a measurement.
{"formula": "Ba2FeGe2O7", "space_group": "P-42_1m", "property": "lattice thermal conductivity", "of": {"temperature_K": 300}, "method": {"name": "the phonons' Boltzmann equation with three-phonon, four-phonon and isotope scattering but none by spins, and wave-like tunnelling between branches, on forces from r²SCAN+U", "program": "The DFT code, phono3py 4.13 and FourPhonon 1.3, with our own scripts for the force constants", "known_error": "In our test of r²SCAN near 300 K on 7 crystals with such strongly damped phonons, it was typically a factor of 1.4 from the measured value, and mostly too low. None of those was a metal or a magnet, or held hydrogen."}, "notes": ["The crystal is taken as perfectly ordered, and any mixing of its elements on one kind of site, as in a solid solution, would usually lower the conductivity, and greatly if their masses differ widely.", "The conductivity is a mean over directions, for the perfect lattice as it is at 0 K, whether or not that survives to this temperature.", "The force constants were fitted to the forces in 58 randomly displaced supercells, with Born charges found by perturbation theory with PBEsol+U, on the crystal as relaxed in that, with a U of 3.5 eV on Fe.", "The forces are those of the antiferromagnetic state that was calculated, at 0 K. Heat that the spins carry is left out, and so is their scattering of phonons. That scattering would lower the lattice's part, above all where the spins are disordered. In our test at 300 K, MnF₂, MnO and MnTe, and NiO and Fe₂O₃ with a U, came out at 0.7 to 1.4 times their measured conductivities, but Cr₂O₃ at 3.4 times.", "The strongest bonds set the cubic forces' share, which says little of a loosely held atom.", "The carriers' medians are weighted by the heat that each mode carries, and that of the free path needn't be the product of the other two. These medians follow whichever modes still carry the heat, so more scattering can raise them.", "Branches are counted from the lowest at each wavevector.", "The phonons' mesh has 225 wavevectors, and a listed mode's share of the heat is that of all its equivalent wavevectors together. The modes nearest Γ also stand for the longer waves that the mesh misses, so their shares, and those of the lowest frequencies, depend on the mesh. The four-phonon rates are sampled at random, so the lifetime and share of a mode that is scattered mostly that way can be far off.", "Tunnelling between branches is in the conductivity, and is left out of the shares of the heat and of the medians.", "The grains' walls are taken to scatter every phonon. The values by axis within one grain have the bulk crystal's tunnelling.", "An element's sites are numbered in the order in which the structure lists them.", "The heat capacity and the diffusivity too are the vibrations' alone.", "Wavevectors q are in the reciprocal axes of the conventional cell.", "The remaining notes are on the crystal's structure and ground state.", "In our tests on oxides, the gap in r²SCAN with a U missed measured ones by 0.5 eV on average, and was about as often too wide as too narrow.", "r²SCAN+U can choose the wrong magnetic order, or give one to a crystal that really has none."], "caution": "Some of these results are doubtful; see the notes after them.", "structure": {"cell": {"a": 8.516, "c": 5.493}, "sites": [["Ba", "4e", 0.1662, 0.6662, 0.4921], ["Fe", "2a", 0, 0, 0], ["Ge", "4e", 0.3615, 0.8615, 0.0351], ["O", "2c", 0, 0.5, 0.8419], ["O", "4e", 0.3642, 0.8642, 0.7209], ["O", "8f", 0.0793, 0.1879, 0.8187]], "relaxed_in": "r²SCAN+U (U = 2.5 eV on Fe)", "starting_structure": "a calculated one from the Materials Project"}, "values": {"conductivity_W_per_m_K": 1.4, "conductivity_by_axis_W_per_m_K": {"a": 1.5, "b": 1.5, "c": 1.1}, "isotopically_pure_conductivity_W_per_m_K": 1.4, "conductivity_in_100_nm_grains_W_per_m_K": 1.1, "conductivity_by_axis_within_one_100_nm_grain_W_per_m_K": {"a": 1.2, "b": 1.2, "c": 0.94}, "frequency_below_which_heat_is_carried_in_100_nm_grains_cm-1": {"50%": 48, "90%": 317}, "percent_of_heat_by_the_lowest_three_branches_in_100_nm_grains": 58, "lattice_thermal_diffusivity_mm2_per_s": 0.7, "isochoric_heat_capacity_MJ_per_m3_K": 1.97, "heat_carriers": {"median_free_path_nm": 20, "median_speed_km_per_s": 2.2, "median_lifetime_ps": 5.7, "percent_of_heat_capacity_that_carries_half_the_heat": 0.48}, "frequency_below_which_heat_is_carried_cm-1": {"50%": 39, "90%": 266}, "percent_of_heat_by_frequency_cm-1": {"0 to 50": 62, "50 to 100": 15, "100 to 150": 6, "150 to 200": 5, "200 to 250": 2, "250 to 300": 1, "300 to 350": 3, "350 to 400": 2, "over 400": 5}, "percent_of_heat_by_branch": {"1": 23, "2": 35, "3": 9, "4": 3, "5": 1, "6": 1, "7 to 72": 29}, "modes_that_carry_the_most_heat": [{"branch": 2, "at": "q = (1/5, 0, 0)", "equivalent_wavevectors": 4, "frequency_cm-1": 22, "speed_km_per_s": 2.7, "lifetime_ps": 54, "percent_of_heat": 13.7}, {"branch": 1, "at": "q = (1/5, 0, 1/9)", "equivalent_wavevectors": 8, "frequency_cm-1": 25, "speed_km_per_s": 2.3, "lifetime_ps": 26, "percent_of_heat": 7.9}, {"branch": 2, "at": "q = (1/5, 0, 1/9)", "equivalent_wavevectors": 8, "frequency_cm-1": 28, "speed_km_per_s": 2.5, "lifetime_ps": 18, "percent_of_heat": 6.7}, {"branch": 1, "at": "q = (1/5, 1/5, 0)", "equivalent_wavevectors": 4, "frequency_cm-1": 27, "speed_km_per_s": 2.2, "lifetime_ps": 24, "percent_of_heat": 3.5}, {"branch": 2, "at": "q = (1/5, 1/5, 1/9)", "equivalent_wavevectors": 8, "frequency_cm-1": 32, "speed_km_per_s": 2.2, "lifetime_ps": 13, "percent_of_heat": 3.4}, {"branch": 3, "at": "q = (1/5, 0, 0)", "equivalent_wavevectors": 4, "frequency_cm-1": 38, "speed_km_per_s": 4.3, "lifetime_ps": 4.9, "percent_of_heat": 3.2}, {"branch": 3, "at": "q = (1/5, 1/5, 0)", "equivalent_wavevectors": 4, "frequency_cm-1": 54, "speed_km_per_s": 3.7, "lifetime_ps": 6.4, "percent_of_heat": 2.6}, {"branch": 2, "at": "q = (1/5, 1/5, 2/9)", "equivalent_wavevectors": 8, "frequency_cm-1": 43, "speed_km_per_s": 2.0, "lifetime_ps": 12, "percent_of_heat": 2.2}], "heat_capacity_weighted_anharmonic_linewidth_percent_of_frequency": 4.6, "cubic_forces_at_classical_thermal_displacements_percent_of_harmonic": 17, "four_phonon_percent_of_heat_carrying_phonons_scattering": 18, "tunnelling_percent_of_conductivity": 27}, "ground_state": {"method": "r²SCAN+U", "program": "dft", "energy_above_hull_meV_per_atom": 0, "magnetic_order": "antiferromagnetic"}, "notes_on_the_results": {"notes": ["The conductivity would be 22% higher without four-phonon scattering, and unchanged in the relaxation-time approximation.", "Our own correction for the longest sound waves, which phono3py's mesh samples poorly, gives 14% of the conductivity.", "Tunnelling isn't calculated again for the mean values without four-phonon scattering, with one isotope of each element and in grains, but is held at 0.38 W/(m K).", "By the fitted force constants, the lowest optical mode at Γ is 52 cm⁻¹, moving the atoms mostly perpendicular to c, with 91% of its kinetic energy on Ba; and the lowest mode of the waves that double the cell, at X, is 44 cm⁻¹, moving the atoms mostly along c, with 51% of its kinetic energy on Ba, 23% on O (14% on O3) and 19% on Ge.", "At 300 K its phonons are strongly damped. Heat then also shifts their frequencies, which is left out, and can change the value by a third or more.", "A separate calculation of its harmonic spectrum, by frozen waves, found no imaginary mode at its own wavevectors.", "The remaining notes are on the crystal's structure and ground state.", "The lowest calculated mixture of competing phases rests on the fitted energy of Fe, with which that metal's compounds are usually off by 0.1 eV for each of its atoms, and seldom by over 0.3. Alloys and other metal-rich compounds of Fe are left out in r²SCAN+U, and one of them might lower the mixture."]}, "run_times": {"this_property": ["Drawing of randomly displaced supercells: 2 s on 4 vCPUs (Intel Xeon).", "r²SCAN+U single point, 62 runs (spin-polarised): from 47 s (72 atoms, 6 k-points) to 5.3 min (120 atoms, 2×2×2 k-mesh) on 16 vCPUs (AMD EPYC), summing to 1.8 h.", "PBEsol+U single point, 4 runs (24 atoms, spin-polarised): from 13 s (16 k-points, light settings) to 24 s (24 k-points) on 4 vCPUs (AMD EPYC), summing to 70 s.", "PBEsol+U single point (24 atoms, 175 k-points, spin-polarised): 29 s on 16 vCPUs (AMD EPYC).", "PBEsol+U search for the lowest filling of the orbitals, 2 runs (24 atoms, 8 k-points, spin-polarised, light settings): 12 to 40 s each on 4 vCPUs (AMD EPYC).", "PBEsol+U relaxation (24 atoms, 24 k-points, spin-polarised, 6 steps): 21 s on 16 vCPUs (AMD EPYC).", "PBEsol+U single point with band energies, 2 runs (24 atoms, 175 k-points, spin-polarised): 29 s (bands at 27 k-points) and 33 s (bands at 10 k-points) on 16 vCPUs (AMD EPYC).", "PBEsol+U DFPT permittivity and Born charges with their ground state (24 atoms, 54 k-points, 96-point k-mesh for the field's response in a reduced basis, spin-polarised): 8.3 min on 16 vCPUs (AMD EPYC).", "phono3py and FourPhonon, phonon Boltzmann transport with three-phonon scattering and randomly sampled four-phonon processes, after a fit of force constants to given forces (24 atoms, 225 three-phonon q-points): 2.9 min on 16 vCPUs (AMD EPYC).", "Together these used 32 vCPU-hours."]}}